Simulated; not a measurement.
{"formula": "Li2Pt(IO3)6", "space_group": "P3", "property": "point defect", "of": {"defect": "S on O's site", "site": ["O", "3d", 0.5294, 0.3875, 0.3231]}, "method": {"name": "HSE06 supercell at one k-point, with the atoms held where r²SCAN left them after a search in PBEsol, and corrected for its size", "program": "VASP 6.6.1, with our DFT code for the band gap and the permittivities, and pydefect 0.10.1 for the correction"}, "notes": ["An electron that might trap itself beside it wasn't sought. Only the nearest neighbours are listed, so longer bonds may be left out.", "The remaining notes are on the crystal's structure and ground state.", "In our tests on compounds of Rh, Ir, Pd, Pt or Au with oxygen or a halogen, the gap in r²SCAN was typically 30 to 50% narrower than HSE06's, which may itself be too wide."], "caution": "Some of these results are doubtful; see the notes after them.", "values": {"host_band_gap_eV": 3.54, "stable_charges": null, "transition_levels": [{"charges": "+2/+1", "above_valence_band_eV": 1.58, "below_conduction_band_eV": 1.96}, {"charges": "+1/0", "above_valence_band_eV": 1.73, "below_conduction_band_eV": 1.81}, {"charges": "0/-1", "above_valence_band_eV": null, "below_conduction_band_eV": null}, {"charges": "-1/-2", "above_valence_band_eV": null, "below_conduction_band_eV": null}]}, "structure": {"cell": {"a": 9.285, "c": 5.289}, "sites": [["Li", "1a", 0, 0, 0], ["Li", "1b", "1/3", "2/3", 0.4549], ["Pt", "1c", "2/3", "1/3", 0.553], ["I", "3d", 0.0072, 0.3612, 0.9132], ["I", "3d", 0.3048, 0.3024, 0.4236], ["O", "3d", 0.057, 0.2149, 0.7768], ["O", "3d", 0.1135, 0.5337, 0.6994], ["O", "3d", 0.1717, 0.7229, 0.2343], ["O", "3d", 0.2189, 0.1233, 0.2195], ["O", "3d", 0.463, 0.2088, 0.7655], ["O", "3d", 0.5294, 0.3875, 0.3231]], "relaxed_in": "r²SCAN", "starting_structure": "a guess, made by putting other elements into another crystal's structure, and relaxing or resizing it with learned potentials"}, "ground_state": {"method": "r²SCAN", "program": "our DFT code", "energy_above_hull_meV_per_atom": 0, "magnetic_order": "none"}, "notes_on_the_results": {"notes": ["Charges from +2 to −2 were calculated, in a supercell of 81 atoms whose images lie 10.7 Å apart. There, at one mean-value k-point, away from Γ, VASP relaxed 21 defect structures with PBEsol, and then, with r²SCAN, the best at each charge that the defect held. A relaxation stops, often at its first step in the second functional, once it is predicted to gain under 4 meV more in the first or 8 meV in the second, and that gain is counted. One that runs out of steps may have up to 50 meV left. The size correction (after Kumagai and Oba) uses a static permittivity of 7.0 to 9.1 by axis. Of three sites it is on the one that is lowest at a charge of 0, by 0.06 and 0.43 eV in PBEsol. Its other charges were started only there, and on another site its levels may differ. Of the six sites that O has, only three were calculated.", "VASP then ran HSE06 on six of the defect's structures and on the perfect cell, with the atoms held. Those are the states that were stable in r²SCAN or might become so, and the hybrid hasn't tested any other charge. The valence-band top is the perfect cell's highest level, moved by r²SCAN's step from its k-point to the true top, and the gap of 3.5 eV is HSE06's by our DFT code. These values leave out spin–orbit coupling, which narrows the ground state's gap by 0.04 eV.", "The study in r²SCAN has these doubts. At a charge of −1, but for the move of the conduction-band bottom to HSE06's, electrons are bound hardly more deeply than in the perfect crystal, if at all, and may lie on the host. So that charge isn't counted. Whether a charge more negative than 0 is stable isn't known, since that turns on an energy that this method can't give. The hybrid ran only on its structures, so a level beside a charge of −1 isn't settled here either.", "As the Fermi level rises through the gap, the defect's charge seems to go from +2 to +1, then 0, then −1, then −2. (+2/+1) lies 1.58 eV above the valence-band top and 1.96 eV below the conduction-band bottom. (+1/0) lies 1.73 eV above the valence-band top and 1.81 eV below the conduction-band bottom. (0/−1) isn't settled, and came out 2.77 eV above the valence-band top and 0.77 eV below the conduction-band bottom. (−1/−2) isn't settled, and came out 2.91 eV above the valence-band top and 0.63 eV below the conduction-band bottom.", "Counting from the valence-band top, the study from r²SCAN's energies, in the same gap, has (+2/0) at 1.66 eV; (0/−1) at 2.86 eV; (−1/−2) at 2.91 eV. Not all of that study's levels are settled.", "At a charge of 0, it has 1 Pt at 2.25 Å and 1 I at 2.38 Å, where O had 1 I at 1.90 Å and 1 Pt at 2.00 Å, and lies 0.4 Å off the site. At a charge of −1, with one unpaired electron and 66% of the atoms' spin on one Pt, it has 1 Pt at 2.23 Å and 1 I at 2.37 Å, where O had 1 I at 1.90 Å and 1 Pt at 2.00 Å, and lies 0.5 Å off the site. At a charge of +1, with one unpaired electron and 73% of the atoms' spin on one S and one O, it has 1 O at 1.52 Å, where O had 1 I at 1.90 Å and 1 Pt at 2.00 Å (of which 1 Pt is now 2.24 Å away and 1 I is now 2.93 Å away), and lies 0.6 Å off the site, and one I atom has moved 1.3 Å away from the defect's site. At a charge of −2, it has 1 Pt at 2.21 Å, 1 I at 2.38 Å and 1 O at 2.70 Å, where O had 1 I at 1.90 Å, 1 Pt at 2.00 Å and 1 O at 2.75 Å, and lies 0.5 Å off the site, and one O atom has moved 1.4 Å off its site. At a charge of +2, it has 1 O at 1.53 Å, where O had 1 I at 1.90 Å and 1 Pt at 2.00 Å (of which 1 Pt is now 2.23 Å away and 1 I is now 2.60 Å away), and lies 0.8 Å off the site, and one I atom has moved 0.9 Å away from the defect's site.", "At a charge of +1, HSE06 leaves a force of 1.2 eV/Å, net of any in the perfect cell, on an atom, so that state might gain up to some tenths of an eV by relaxing.", "The charge +1 is stable by only 0.07 eV, which is within this method's error, so it may not be stable at all. In such a compound of Pt, HSE06's gap may be too wide as well as too narrow, and the levels' depths err with it."], "on_the_method": {"known_error": "This sort of defect wasn't checked systematically, but donors' levels deeper than 0.1 eV were 0.3 eV from measured ones on average, and anion vacancies' 0.5 eV."}}, "run_times": {"this_property": ["Our DFT code, r²SCAN single point (27 atoms, 36 k-points): 47 s on 4 vCPUs (Intel Xeon).", "Our DFT code, HSE06 single point with band energies (27 atoms, 36 k-points, bands at 4 k-points): 3.2 min on 16 vCPUs (AMD EPYC).", "Our DFT code, r²SCAN single point with band energies (27 atoms, 48 k-points, bands at 4 k-points): 47 s on 4 vCPUs (Intel Xeon).", "Our DFT code, r²SCAN DFPT Γ-point phonons, permittivity and Born charges with their ground state (27 atoms, 36 k-points, further k-points of its own for the field's response): 3.4 min on 16 vCPUs (Intel Xeon).", "pydefect, finite-size charge corrections, 27 runs: 2 to 3 s each on 4 vCPUs, summing to 58 s.", "Its runs, timed or not, include those on the perfect crystal, and the semilocal search for the defect's structures."]}}